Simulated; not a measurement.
{"formula": "Hf4AlGeC2", "space_group": "P-6m2", "property": "orbital make-up of the electronic states", "method": {"name": "r²SCAN, with Löwdin's projections of the states", "program": "our DFT code", "known_error": "In our tests on 61 crystals, our DFT code and VASP agreed within 0.05 eV on a centre and 1 point on a share nine times in ten, but another choice of orbitals often changes a share by 10 to 60% of itself, and typically moves a centre by 0.1 eV, or by 0.3 for an early metal's d and 0.7 for a metal's p."}, "notes": ["Our DFT code projects the states on free atoms' orbitals, made orthogonal by Löwdin's method, and our own script averages over energy, so counts and shares are approximate.", "A shell's centre is the mean energy of the middle 80% of its filled states, over all its element's atoms, and its marks are the means around their 10% and 90% points. Its count includes its share of the bonds, so a formally empty shell has one too.", "Energies are from the Fermi level, and states are counted down to −17 eV. A shell may have gaps between its marks, so its centre is a mean and needn't be a level. Weight in a distant band can pull a mark far out, and the centre too.", "Densities of states are of both spins, and are converged to about 5%, except beside narrow peaks and in dips. Those at the Fermi level are averaged over about 0.1 eV, so beside a steep edge they take in its tail.", "The rest of the states lies in shells that aren't named, such as most elements' outer s, or in no orbital, as between the atoms. Most metals' empty p shells aren't projected on, so their neighbours' counts and shares take in part of that weight.", "These states are calculated without spin–orbit coupling, which would split Hf 5d."], "values": {"filled_shells": {"Hf 5d": {"electrons_per_atom": 2.9, "centre_eV": null, "lower_mark_eV": null, "upper_mark_eV": -0.6}, "Al 3p": {"electrons_per_atom": 2.2, "centre_eV": -2.3, "lower_mark_eV": -6.0, "upper_mark_eV": -0.8}, "Ge 4s": {"electrons_per_atom": 1.4, "centre_eV": -8.79, "lower_mark_eV": -10.6, "upper_mark_eV": -5.0}, "Ge 4p": {"electrons_per_atom": 2.8, "centre_eV": -3.03, "lower_mark_eV": -6.5, "upper_mark_eV": -1.3}, "C 2p": {"electrons_per_atom": 3.3, "centre_eV": -3.64, "lower_mark_eV": -5.4, "upper_mark_eV": -2.4}}, "states_at_the_fermi_level_per_eV_per_atom": 0.35, "mean_states_per_eV_per_atom_in_ranges_from_the_fermi_level": {"−1.5 to 0 eV": 0.4, "−0.3 to 0 eV": 0.32, "0 to 0.3 eV": 0.36, "0 to 1.5 eV": 0.36}, "shares_at_the_fermi_level_percent": {"Hf 5d": 74, "Ge 4p": 10, "Al 3p": 6, "C 2p": 4, "Ge 4s": 1, "the rest": 6}, "states_at_the_fermi_level_per_eV_per_atom_of_its_element": {"Hf 5d": 0.52, "Al 3p": 0.16, "Ge 4s": 0.021, "Ge 4p": 0.27, "C 2p": 0.05}}, "structure": {"cell": {"a": 3.279, "c": 13.901}, "sites": [["Hf", "2g", 0, 0, 0.3459], ["Hf", "2h", "1/3", "2/3", 0.1664], ["Al", "1a", 0, 0, 0], ["Ge", "1d", "1/3", "2/3", 0.5], ["C", "2i", "2/3", "1/3", 0.2569]], "relaxed_in": "r²SCAN", "starting_structure": "a calculated one from the Open Quantum Materials Database"}, "ground_state": {"method": "r²SCAN", "program": "our DFT code", "energy_above_hull_meV_per_atom": 55, "magnetic_order": "none"}, "notes_on_the_results": {"notes": ["Part of Hf 5d lies far down, among the s bands, which pull its lower mark down to −8.4 eV, and can pull its centre too, which comes out at −3.01 eV, so neither is given as a value.", "Within 1.5 eV of the Fermi level the density of states, per eV and atom and averaged over about 0.1 eV, is highest (0.80) at the lower end of that range. Within 1.5 eV of the Fermi level it is lowest (0.23) at +0.45 eV."]}, "run_times": {"this_property": ["Our DFT code, r²SCAN single point with density of states (8 atoms, 432 k-points, 2,645-point k-mesh for the density of states): 94 s on 4 vCPUs (AMD EPYC)."]}}